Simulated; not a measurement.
{"formula": "K2NaV5O14·5H2O", "space_group": "P-1", "property": "effective masses", "method": {"name": "r²SCAN without spin–orbit coupling or phonons, as the bare bands' conductivity masses, averaged over each edge's carriers at 300 K", "program": "The DFT code and BoltzTraP2 26.3.1"}, "notes": ["A carrier's mass is the harmonic mean over directions.", "The distance to the next band is the least at one k-point, among the states within 0.1 eV of the edge.", "A density-of-states mass gives the effective density of states at 300 K, and can lie under the conductivity mass where a band isn't parabolic.", "Values are capped at 50 mₑ. A heavier mass is only rough, and the interpolation's noise can make it far too light.", "Coordinates of k are in the reciprocal axes of the conventional cell.", "The remaining notes are on the crystal's structure and ground state.", "In a chromate or an alkali metal's vanadate, the gap in r²SCAN can be too wide, as four were by 15 to 23% in our tests."], "caution": "Some of these results are doubtful; see the notes after them.", "structure": {"cell": {"a": 8.655, "b": 10.466, "c": 11.11, "alpha": 70.38, "beta": 87.69, "gamma": 63.53}, "sites": [["K", "2i", 0.1928, 0.2211, 0.4809], ["K", "2i", 0.2268, 0.7873, 0.938], ["Na", "2i", 0.0791, 0.3356, 0.1281], ["V", "2i", 0.1616, 0.7955, 0.272], ["V", "2i", 0.3084, 0.5118, 0.5144], ["V", "2i", 0.3725, 0.7925, 0.4939], ["V", "2i", 0.4697, 0.2252, 0.7631], ["V", "2i", 0.4689, 0.4945, 0.2601], ["O", "2i", 0.0307, 0.0931, 0.802], ["O", "2i", 0.0363, 0.8026, 0.7152], ["O", "2i", 0.031, 0.4891, 0.2493], ["O", "2i", 0.1067, 0.171, 0.0233], ["O", "2i", 0.1184, 0.6444, 0.4213], ["O", "2i", 0.1678, 0.8786, 0.3946], ["O", "2i", 0.2137, 0.4862, 0.9891], ["O", "2i", 0.2447, 0.6357, 0.2064], ["O", "2i", 0.2631, 0.3886, 0.6388], ["O", "2i", 0.2966, 0.872, 0.1763], ["O", "2i", 0.3166, 0.6325, 0.6114], ["O", "2i", 0.3459, 0.1749, 0.2632], ["O", "2i", 0.3382, 0.9, 0.5768], ["O", "2i", 0.3854, 0.1335, 0.8619], ["O", "2i", 0.3946, 0.3825, 0.4176], ["O", "2i", 0.431, 0.6196, 0.3957], ["O", "2i", 0.4422, 0.3806, 0.8248], ["O", "2i", 0.4827, 0.8607, 0.3643], ["O", "2i", 0.4987, 0.6137, 0.824], ["H", "2i", 0.0154, 0.0881, 0.3331], ["H", "2i", 0.1599, 0.1808, 0.9447], ["H", "2i", 0.0736, 0.4554, 0.7171], ["H", "2i", 0.0976, 0.5458, 0.2372], ["H", "2i", 0.1344, 0.7525, 0.673], ["H", "2i", 0.1828, 0.066, 0.0788], ["H", "2i", 0.2849, 0.4446, 0.9278], ["H", "2i", 0.3001, 0.456, 0.0599], ["H", "2i", 0.4045, 0.0635, 0.293], ["H", "2i", 0.4373, 0.2036, 0.2651]], "relaxed_in": "r²SCAN", "starting_structure": "a calculated one from the Materials Project"}, "values": {"electron_mass_mₑ": "over 50", "electron_masses_by_direction_mₑ": {"along [1−1−1]": "over 50", "at 5° from [1−11]": "over 50", "at 16° from [110]": "over 50"}, "electron_density_of_states_mass_mₑ": 21, "effective_density_of_conduction_states_at_300_K_per_cm3": 2.5e+21, "conduction_bottom_at": "zone-boundary point k = (0, 0, 0.5)", "distance_to_the_next_conduction_band_eV": 0.03, "hole_mass_mₑ": "over 50", "hole_masses_by_direction_mₑ": {"at 8° from [1−10]": 29, "at 19° from a": "over 50", "at 12° from the normal to the ab plane": "over 50"}, "hole_density_of_states_mass_mₑ": 18, "effective_density_of_valence_states_at_300_K_per_cm3": 1.8e+21, "valence_top_at": "Γ", "distance_to_the_next_valence_band_eV": 0.0}, "ground_state": {"method": "r²SCAN", "program": "dft", "energy_above_hull_meV_per_atom": 8, "magnetic_order": "none"}, "notes_on_the_results": {"notes": ["The conduction band comes within 0.02 eV of its bottom at Γ too.", "Electrons, whose edge lies at the zone-boundary point k = (0, 0, 0.5): 970 mₑ along [1−1−1], 1700 at 5° from [1−11] and 9800 at 16° from [110], with a harmonic mean of 1700. Their band comes within 0.02 eV of that edge at Γ, where the gap counts as direct. Their density-of-states mass, with all bands and valleys, is 21.4 mₑ. At the edge's own wavevector, the next band lies 0.04 eV higher. Among the states within 0.1 eV of the edge, that vertical distance falls to about 0.03 eV.", "Holes, whose edge lies at Γ: 28.9 mₑ at 8° from [1−10], 71 at 19° from a and 130 at 12° from the normal to the ab plane, with a harmonic mean of 53. Their density-of-states mass, with all bands and valleys, is 17.5 mₑ. At the edge's own wavevector, the next band lies 0.03 eV lower. Among the states within 0.1 eV of the edge, that vertical distance falls to zero.", "HSE06 puts the valence top at zone-boundary point k = (0, 0, 0.5), so the holes' masses may differ from these.", "The remaining notes are on the crystal's structure and ground state.", "The crystal's relaxation moved far from the starting structure."], "on_the_method": {"known_error": "We have no test on bands as narrow as its electrons' and holes', whose masses depend strongly on the functional, and whose real carriers often hop as small polarons."}}, "run_times": {"this_property": ["r²SCAN single point with band energies, 4 runs (74 atoms, 18 k-points): from 31 s (bands at 36 k-points) to 2.7 min (bands at 320 k-points) on 16 vCPUs (AMD EPYC), summing to 6.4 min.", "BoltzTraP2, band interpolation and Boltzmann transport (74 atoms, 14 bands, 76 irreducible k-points): 4 s on 4 vCPUs (AMD EPYC).", "Together these used 1.7 vCPU-hours."]}}